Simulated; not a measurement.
{"formula": "KSmSe2", "space_group": "R-3m", "property": "refractive index and optical absorption", "method": {"name": "r²SCAN+rVV10 by independent particles, moved to HSE06's gap, without excitons, local fields, phonons or spin–orbit coupling", "program": "our DFT code"}, "notes": ["The 4f electrons of Sm are held in the core, so every transition from or to them is missing, and the real crystal can absorb light below these onsets.", "The onsets share the error of HSE06's gap. In our tests on six semiconductors with 4f electrons in the core, HSE06's gap was narrower than the measured one, mostly an edge of absorption, by 0.35 eV on average and by up to 0.6.", "Coordinates of k are in the reciprocal axes of the conventional cell.", "The remaining notes are on the crystal's structure and ground state.", "Sm is calculated as trivalent, with its 4f electrons held in the core, so their moment and levels are left out. Its PAW file is pslibrary's, regenerated with an added f projector that was set by agreement with VASP.", "The gap in r²SCAN+rVV10 is usually too narrow, but the 4f levels that are left out, above all Pr's and Tb's, can really lie inside a wide gap, and make the real one narrower still."], "values": {"refractive_index_at_long_wavelengths": 2.29, "electronic_permittivity": 5.22, "refractive_index_at_589_nm": 2.44, "refractive_index_at_589_nm_by_polarisation": {"across c": 2.5, "along c": 2.31}, "birefringence_at_long_wavelengths": 0.132, "birefringence_at_589_nm": 0.183, "abbe_number": 11, "onset_of_direct_absorption_at_1_per_μm_eV": 3.37, "onset_above_band_gap_eV": 0.73, "onset_of_direct_absorption_at_10_per_μm_eV": 3.48, "direct_absorption_at_589_nm_per_μm": 0, "efficiency_of_an_ideal_solar_cell_0.5_μm_thick_by_direct_absorption_percent": 1.4}, "structure": {"cell": {"a": 4.254, "c": 22.691}, "sites": [["K", "3a", 0, 0, 0], ["Sm", "3b", 0, 0, 0.5], ["Se", "6c", 0, 0, 0.2373]], "relaxed_in": "r²SCAN+rVV10", "starting_structure": "a calculated one from the Materials Project"}, "ground_state": {"method": "r²SCAN+rVV10", "program": "our DFT code", "energy_above_hull_meV_per_atom": 0, "magnetic_order_without_4f_moments": "none"}, "notes_on_the_results": {"notes": ["Every transition is moved up by 0.54 eV, which makes the least direct gap 3.37 eV, as in HSE06. The band gap in HSE06 is 2.64 eV, and without phonons nothing is absorbed between the two.", "The transition across r²SCAN+rVV10's least direct gap, at the zone-boundary point k = (0, 0.5, 1), is allowed: its Kane energy 2|p|²/m is 2.19 eV, as a mean over polarisations (3.3 across c and 0.00 along c). Another strong transition lies only 0.10 eV higher, and isn't counted.", "Some polarisation reaches 1 per μm at 3.37 eV, and at 3.45 eV all of them do, a spread of 0.08 eV. By axis, it is first reached at 3.37 eV across c and 3.45 eV along c.", "Up to 10 eV, the mean ε₂, smoothed, has peaks of 8.9 at 4.0 eV, 8.7 at 6.8 eV and 8.3 at 7.5 eV.", "Sunlight (AM1.5G) offers 4.6 mA/cm² above the band gap of 2.64 eV, of which a film 500 nm thick on a mirror, with no reflection at its front, absorbs 0.7 by direct transitions. With only the radiative loss of a perfect absorber with that gap, a film's efficiency would be 1.4%. With so indirect a gap a real film also absorbs with a phonon's help, as silicon does, and could be far more efficient."], "on_the_method": {"known_error": "We have no test with 4f electrons held in the core, and in our tests on 54 other crystals with direct gaps over 1.2 eV, it missed the refractive index measured below the gap by 3% on average."}}, "run_times": {"this_property": ["Our DFT code, HSE06 single point with band energies (4 atoms, 81 k-points, bands at 3 k-points): 32 s on 16 vCPUs (AMD EPYC).", "Our DFT code, r²SCAN+rVV10 single point with independent-particle optics, 2 runs (4 atoms, 196 k-points): 12 s (1 k-point for the optics, 15 empty bands) and 2.5 min (27 empty bands) on 4 vCPUs (AMD EPYC).", "Together these used 19 vCPU-minutes."]}}